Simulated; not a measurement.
{"formula": "Cs2SiTeS2", "space_group": "C2/m", "property": "effective masses", "method": {"name": "r²SCAN+rVV10 without spin–orbit coupling or phonons, as the bare bands' conductivity masses, averaged over each edge's carriers at 300 K", "program": "The DFT code and BoltzTraP2 26.3.1", "known_error": "In our tests against HSE06 with spin–orbit coupling, r²SCAN's mean masses were 8% off for the electrons of 12 semiconductors and 13% off for the holes of nine, which were mostly too light."}, "notes": ["A carrier's mass is the harmonic mean over directions.", "The distance to the next band is the least at one k-point, among the states within 0.1 eV of the edge.", "Spin–orbit coupling on its heavy atoms can change the masses markedly.", "Coordinates of k are in the reciprocal axes of the conventional cell.", "The remaining notes are on the crystal's structure and ground state.", "The gap in r²SCAN+rVV10 is typically 20 to 30% too narrow, by our tests."], "structure": {"cell": {"a": 14.574, "b": 7.477, "c": 10.283, "beta": 126.56}, "sites": [["Cs", "4i", 0.0921, 0, 0.3397], ["Cs", "4i", 0.3228, 0, 0.2157], ["Si", "4i", 0.3936, 0, 0.8286], ["Te", "4i", 0.2033, 0, 0.7712], ["S", "4g", 0, 0.2844, 0], ["S", "4i", 0.39, 0, 0.6245]], "relaxed_in": "r²SCAN+rVV10", "starting_structure": "a calculated one from the Open Quantum Materials Database"}, "values": {"electron_mass_mₑ": 1.8, "electron_masses_by_direction_mₑ": {"at 13° from the normal to the bc plane": 0.86, "at 13° from c": 4.1, "along b": 4.2}, "electron_density_of_states_mass_mₑ": 2.7, "effective_density_of_conduction_states_at_300_K_per_cm3": 1.1e+20, "conduction_bottom_at": "zone-boundary point k = (1, 0, −0.5)", "distance_to_the_next_conduction_band_eV": 0.33, "hole_mass_mₑ": 1.5, "hole_masses_by_direction_mₑ": {"along b": 0.67, "at 18° from [101]": 2.4, "at 6° from [10−1]": 10}, "hole_density_of_states_mass_mₑ": 2.2, "effective_density_of_valence_states_at_300_K_per_cm3": 8e+19, "valence_top_at": "Γ", "distance_to_the_next_valence_band_eV": 0.03}, "ground_state": {"method": "r²SCAN+rVV10", "program": "dft", "energy_above_hull_meV_per_atom": 15, "magnetic_order": "none"}, "run_times": {"this_property": ["r²SCAN+rVV10 single point with band energies, 5 runs (12 atoms, 24 k-points): from 11 s (bands at 37 k-points) to 46 s (bands at 320 k-points) on 16 vCPUs, summing to 1.8 min.", "BoltzTraP2, band interpolation and Boltzmann transport (12 atoms, 6 bands, 524 irreducible k-points): 4 s on 4 vCPUs (AMD EPYC).", "Together these used 29 vCPU-minutes."]}}